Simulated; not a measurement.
{"formula": "Na3PdRh3S8", "space_group": "R-3m", "property": "spin–orbit splittings at the band edges", "method": {"name": "r²SCAN with spin–orbit coupling", "program": "dft", "known_error": "In our tests on 11 semiconductors with no atom heavier than tellurium, r²SCAN's split-off energies were typically 5% under the measured ones (in Carrier and Wei, arXiv:cond-mat/0403409), while its gaps are usually too narrow, and its spin splittings have had only one test against measurement (Sakano et al., arXiv:1205.3005)."}, "notes": ["The bands, and so the gap, were made self-consistent with spin–orbit coupling, with no atom moved.", "The crystal has an inversion, which with time reversal keeps every level twofold, so no band's spins are split.", "Coordinates of k are in the reciprocal axes of the conventional cell."], "values": {"r²SCAN_gap_without_the_coupling_eV": 0.7, "r²SCAN_gap_with_the_coupling_eV": 0.69, "valence_top_at": "near k = (0, 0.35, 1.21)", "conduction_bottom_at": "zone-boundary point k = (0, 0.5, 1)", "valence_spin_splitting_meV": 0, "valence_spin_splitting_coefficient_α_eV_Å": 0, "conduction_spin_splitting_meV": 0, "conduction_spin_splitting_coefficient_α_eV_Å": 0}, "structure": {"cell": {"a": 7.152, "c": 19.127}, "sites": [["Na", "9d", 0.5, 0, 0.5], ["Pd", "3a", 0, 0, 0], ["Rh", "9e", 0.5, 0, 0], ["S", "6c", 0, 0, 0.2698], ["S", "18h", 0.1655, 0.8345, 0.6032]], "relaxed_in": "r²SCAN", "starting_structure": "a calculated one from the Alexandria database"}, "ground_state": {"method": "r²SCAN", "program": "dft", "energy_above_hull_meV_per_atom": 11, "magnetic_order": "none"}, "notes_on_the_results": {"notes": ["Without the coupling, neither edge is a threefold level that lies clear of the other bands, so no split-off energy is given.", "The remaining notes are on the crystal's structure and ground state.", "At its size, the gap in r²SCAN is typically 20 to 40% too narrow, by our tests, and can be under half the real one."]}, "run_times": {"this_property": ["r²SCAN+SOC single point with band energies (15 atoms, 4×4×4 k-mesh, with a search for the band edges over many further k-points): 17 s on 16 vCPUs (Intel Xeon)."]}}